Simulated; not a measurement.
{"formula": "NiRuRh6", "space_group": "P4/mmm", "property": "magnetic moments under pressure", "method": {"name": "r²SCAN, from cells of slightly less and more volume with the shape and atoms relaxed, at 0 K", "program": "dft", "known_error": "In our tests of r²SCAN on three strongly magnetic metals, the net moment's fall with pressure was within 12% of the measured one in two of them, but three times too small in YFe₂, and in 29 crystals whose d ln m/d ln V was 1 or more, another meta-GGA found no magnetic order in half, and typically differed by a factor of two in the rest."}, "notes": ["The remaining notes are on the crystal's structure and ground state.", "r²SCAN can give a metal moments that are too large, or that the real one lacks, and can choose the wrong order."], "values": {"log_moment_slope_with_log_volume": 3.78, "hydrostatic_bulk_modulus_GPa": 273}, "structure": {"cell": {"a": 3.765, "c": 7.544}, "sites": [["Ni", "1a", 0, 0, 0], ["Ru", "1b", 0, 0, 0.5], ["Rh", "1c", 0.5, 0.5, 0], ["Rh", "1d", 0.5, 0.5, 0.5], ["Rh", "4i", 0, 0.5, 0.25]], "relaxed_in": "r²SCAN", "starting_structure": "a calculated one from the Alexandria database"}, "ground_state": {"method": "r²SCAN", "program": "dft", "energy_above_hull_meV_per_atom": 24, "magnetic_order": "antiferromagnetic"}, "notes_on_the_results": {"notes": ["With 2% less and more volume (steps of 0.02 in ln V), and the shape and atoms relaxed, in the same magnetic order, the pressure changes by +5.74 and −5.18 GPa, which is a bulk modulus of 273 GPa. Each 1% of volume changes a by 0.33% and c by 0.34%.", "The integral of the spin density's size, which is 0.15 μB per atom, changes by −7.60% when squeezed and by +7.50% when stretched, so d ln m/d ln V is 3.78."]}, "run_times": {"this_property": ["r²SCAN relaxation in a fixed cell, 6 runs (16 atoms, 400 k-points, spin-polarised): from 70 s (2 steps) to 1.8 min (3 steps) on 16 vCPUs (Intel Xeon), summing to 9.3 min."]}}